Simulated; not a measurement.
{"formula": "Ho2InGe2", "space_group": "P4/mbm", "property": "electric field gradients and quadrupole couplings", "method": {"name": "r²SCAN", "program": "our DFT code", "known_error": "In our tests on 74 crystals, 83 quadrupole couplings of various elements lay typically 10% from the measured ones, and within 25% four times in five, though small ones can be far off."}, "notes": ["The gradients are for atoms at rest. Vzz is the tensor's principal value of largest size. A coupling is the size of eQVzz/h, for the isotope's tabulated quadrupole moment Q (Stone, IAEA, INDC(NDS)-0833, 2021).", "Spin–orbit coupling is left out, which can move the gradients at and beside In. In our tests it moved some heavy elements' by next to nothing, and Bi's in Bi₂Se₃ by over half.", "In our tests on five metals of lanthanides with 4f in the core, each relaxed in both codes, our DFT code's and VASP's gradients at atoms other than the lanthanide and Pt differed by up to a quarter, and small ones and their asymmetries by more.", "Any hyperfine field from the 4f moments of Ho is left out.", "The remaining notes are on the crystal's structure and ground state.", "Ho is calculated as trivalent, with its 4f electrons held in the core, so their moment and levels are left out. Its PAW file is pslibrary's, regenerated with an added f projector that was set by agreement with VASP."], "caution": "Some of these results are doubtful; see the notes after them.", "values": {"sites": {"Ho": {"Vzz_1e21_V_per_m2": null}, "In": {"Vzz_1e21_V_per_m2": -7.49, "asymmetry": 0.0, "Vzz_axis": "along c", "isotope": "115In", "quadrupole_coupling_size_MHz": 140, "highest_NQR_line_MHz": 23.3}, "Ge": {"Vzz_1e21_V_per_m2": -11.4, "asymmetry": 0.16, "isotope": "73Ge", "quadrupole_coupling_size_MHz": 54.2, "highest_NQR_line_MHz": 9.02}}}, "structure": {"cell": {"a": 7.328, "c": 4.153}, "sites": [["Ho", "4g", 0.1786, 0.6786, 0], ["In", "2b", 0, 0, 0.5], ["Ge", "4h", 0.3788, 0.8788, 0.5]], "relaxed_in": "r²SCAN", "starting_structure": "a measured one from the Crystallography Open Database"}, "ground_state": {"method": "r²SCAN", "program": "our DFT code", "energy_above_hull_meV_per_atom": 5, "magnetic_order_without_4f_moments": "none"}, "notes_on_the_results": {"notes": ["In 10²¹ V/m², Vzz comes out as +10.8 (asymmetry 0.37) at Ho. That isn't given as a value, since the 4f electrons are frozen as a round shell, which leaves out their own gradient.", "By Löwdin's projections, In's p orbital along the axis of Vzz holds 0.84 electrons, and the two across it 0.63 each on average. These counts move charge from anions to cations, so they compare only between sites with like neighbours, and to about 0.03 electron. In our tests such counts followed large changes of a gradient, but not always those of about 10%.", "At Ge, a coarser mesh of k-points may change the gradient by up to a quarter, or by 0.04 × 10²¹ V/m² where it is small."]}, "run_times": {"this_property": ["Our DFT code, r²SCAN single point with electric field gradients (10 atoms, 1,782 k-points): 20 s on 16 vCPUs (AMD EPYC).", "Our DFT code, r²SCAN single point with electric field gradients (10 atoms, 792 k-points): 28 s on 4 vCPUs (AMD EPYC).", "Our DFT code, r²SCAN single point (10 atoms, 384 k-points): 27 s on 4 vCPUs (AMD EPYC).", "Together these used 9.0 vCPU-minutes."]}}